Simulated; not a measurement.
{"formula": "CsVOF3", "space_group": "Pbam", "property": "dielectric response", "method": {"name": "r²SCAN+U (U = 1 eV on V) finite displacements for the vibrations and the Born charges, by forces and Berry phases, and HSE06 perturbation theory for the electronic permittivity, at 0 K, in its magnetic order and averaged over that order's domains", "program": "dft", "known_error": "In our tests of this method on magnetic insulators in which HSE06 gave a value, most of them with a U, the electronic permittivity was typically 5% from the measured one (12 crystals, whose mean errors reached 10%), and the static one typically 7% (15, many measured at room temperature, whose mean errors reached 21%)."}, "notes": ["Perturbation theory here doesn't take r²SCAN with spin, so the electronic permittivity is HSE06's, on the same structure.", "The indices and the reflectance, at normal incidence, hold well below the gap and above the vibrations, and the polarisability is by Clausius and Mossotti's relation. A single permittivity is a mean over directions, and the single index and the reflectance follow from the mean electronic permittivity. The principal indices are listed lowest first, and the birefringence is their spread.", "Tensors have x along a and y in the plane of a and b, and a Born tensor is that of the atom at its site's listed position, with a row for each direction of the field. An element's sites are numbered in the structure's order.", "The listed frequencies are harmonic, at Γ and transverse, with each degenerate set given once. Stability away from Γ wasn't calculated.", "The remaining notes are on the crystal's structure and ground state.", "In our tests on five chlorides and bromides, the gap in r²SCAN with a U was up to 1.5 eV too narrow. We have tested no fluoride, whose gap may be several eV too narrow.", "r²SCAN+U can choose the wrong magnetic order, or give one to a crystal that really has none.", "A U can give moments to a compound with one d electron that really has none, as it does the metal SrVO₃, and VO₂, whose ions really pair."], "structure": {"cell": {"a": 9.118, "b": 11.584, "c": 3.909}, "sites": [["Cs", "4g", 0.007, 0.1981, 0], ["V", "4h", 0.1777, 0.5317, 0.5], ["O", "4h", 0.165, 0.9703, 0.5], ["F", "4g", 0.1517, 0.5455, 0], ["F", "4h", 0.0451, 0.3999, 0.5], ["F", "4h", 0.2245, 0.6898, 0.5]], "relaxed_in": "r²SCAN+U (U = 1 eV on V)", "starting_structure": "a measured one from the Crystallography Open Database"}, "values": {"static_permittivity": 6.85, "electronic_permittivity": 2.42, "ionic_permittivity": 4.42, "refractive_index": 1.56, "principal_refractive_indices": [1.539, 1.539, 1.593], "birefringence": 0.054, "reflectance_below_the_gap": 0.047, "electronic_polarisability_Å3_per_formula_unit": 7.93, "static_permittivity_tensor": [[7.45, 0, 0], [0, 6.18, 0], [0, 0, 6.91]], "electronic_permittivity_tensor": [[2.54, 0, 0], [0, 2.37, 0], [0, 0, 2.37]], "born_charges_e": [{"site": "Cs", "mean": 1.39, "tensor": [[1.38, -0.03, 0], [-0.13, 1.43, 0], [0, 0, 1.34]]}, {"site": "V", "mean": 3.52, "tensor": [[3.8, 0.06, 0], [-0.05, 3.14, 0], [0, 0, 3.62]]}, {"site": "O", "mean": -1.33, "tensor": [[-2.0, -0.61, 0], [-0.62, -1.11, 0], [0, 0, -0.88]]}, {"site": "F1", "mean": -1.21, "tensor": [[-0.6, 0, 0], [0.02, -0.52, 0], [0, 0, -2.52]]}, {"site": "F2", "mean": -1.23, "tensor": [[-1.67, -0.44, 0], [-0.23, -1.29, 0], [0, 0, -0.73]]}, {"site": "F3", "mean": -1.13, "tensor": [[-0.91, -0.17, 0], [-0.21, -1.66, 0], [0, 0, -0.83]]}], "infrared_active_frequencies_cm-1": [48, 53, 66, 72, 76, 85, 87, 139, 146, 185, 213, 215, 216, 239, 244, 285, 299, 310, 311, 324, 472, 495, 495, 540, 590, 992, 1004], "permittivity_that_each_adds": [0.07, 0.01, 1.11, 0.04, 0.68, 0.86, 0.08, 0.02, 0.02, 0.0, 0.02, 0.01, 0.01, 0.05, 0.0, 0.51, 0.14, 0.0, 0.03, 0.01, 0.31, 0.01, 0.12, 0.19, 0.03, 0.02, 0.06], "other_optical_frequencies_cm-1": [42, 48, 49, 50, 51, 56, 56, 77, 79, 91, 92, 93, 144, 150, 172, 172, 175, 176, 189, 199, 199, 213, 227, 229, 256, 259, 274, 275, 285, 324, 325, 356, 356, 470, 470, 472, 480, 491, 543, 566, 1023, 1037], "highest_polar_longitudinal_frequency_cm-1": 1045}, "ground_state": {"method": "r²SCAN+U", "program": "dft", "energy_above_hull_meV_per_atom": 0, "magnetic_order": "antiferromagnetic"}, "notes_on_the_results": {"notes": ["Of the 4.42 that the ions add to the mean permittivity, 1.11 comes from the vibration at 66 cm⁻¹ (kinetic energy 42% Cs, 25% F, 21% V and 12% O), 0.86 from that at 85 cm⁻¹ (45% Cs, 28% F and 19% V) and 0.68 from that at 76 cm⁻¹ (48% Cs, 23% V and 22% F). The polar vibrations' mean frequency, weighted by what each adds and taken over inverse squares, is 91 cm⁻¹. That leaves out those under 66 cm⁻¹, which together add only 0.08.", "The lowest optical vibration's kinetic energy is 70% Cs and 14% F, and the highest one's 75% O and 25% V.", "The structure's symmetry forbids piezoelectricity.", "For comparison, the crystal was relaxed again and calculated wholly in PBEsol, with a U of 2.4 eV on V. Its volume there is 0.4% smaller. Its gap on the k-mesh is then 2.45 eV. That gives a mean electronic permittivity of 2.64 and a static one of 7.91, with the lowest vibration at 34 cm⁻¹. That relaxation, and any run in PBEsol with phonons or Berry phases, count in this record's times, but not in its values."]}, "run_times": {"this_property": ["r²SCAN+U finite-difference Γ-point phonons with their ground state (48 atoms, 24 k-points, spin-polarised): 22 min on 16 vCPUs (AMD EPYC).", "r²SCAN+U single point with Berry-phase polarisation, 49 runs (48 atoms, 4×4×4 k-mesh, spin-polarised): 37 s to 3.4 min each on 16 vCPUs (AMD EPYC), summing to 1.9 h.", "HSE06 single point (48 atoms, 12 k-points, spin-polarised): 37 min on 16 vCPUs (AMD EPYC).", "HSE06 DFPT permittivity and Born charges with their ground state (48 atoms, 12 k-points, further k-points of its own for the field's response, spin-polarised): 20 min on 32 vCPUs (AMD EPYC).", "PBEsol+U single point, 3 runs (48 atoms, spin-polarised): from 11 s (12 k-points) to 28 s (48 k-points) on 16 vCPUs (AMD EPYC), summing to 52 s.", "PBEsol+U search for the lowest filling of the orbitals (48 atoms, 3 k-points, spin-polarised, light settings): 36 s on 4 vCPUs (AMD EPYC).", "PBEsol+U relaxation (48 atoms, 12 k-points, spin-polarised, 8 steps): 35 s on 16 vCPUs (AMD EPYC).", "PBEsol+U single point with band energies, 2 runs (48 atoms, 48 k-points, spin-polarised): 51 s (bands at 40 k-points) and 92 s (bands at 61 k-points) on 16 vCPUs (AMD EPYC).", "PBEsol+U DFPT Γ-point phonons, permittivity and Born charges with their ground state (48 atoms, 24 k-points, further k-points of its own for the field's response, spin-polarised): 11 min on 16 vCPUs (AMD EPYC).", "Together these used 60 vCPU-hours."]}}